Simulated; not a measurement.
{"formula": "AgSnO(PO4)", "space_group": "C2/c", "property": "surface energy and band edges", "of": {"face": "(1 0 0)", "termination": "O, with O at 0.54 Å and AgSnOP at 1.11 Å beneath it as cut"}, "method": {"name": "r²SCAN on a slab, with HSE06 for the band edges that are marked so", "program": "dft", "known_error": "In our tests on ten faces, ionisation energies were on average 0.4 eV off in HSE06 and 0.8 in r²SCAN, and up to 1.1 and 1.7 too low (MgO), and seven faces' affinities 0.3 and 0.4 eV off on average, and up to 0.9 and 1.2; the surface energy is untested."}, "notes": ["The band edges are the crystal's own, and leave out the face's states in the gap.", "The cut breaks 6.3 Ag–O (2.63 Å) and 6.3 Sn–O (2.13 Å) bonds per nm², for the two new faces together.", "The slab is bare and stoichiometric. A learned potential (PET-OMat) chose its cut and starting positions, from which r²SCAN relaxed it, with its middle held. A reconstruction may have been missed.", "The values leave out spin–orbit coupling.", "The remaining notes are on the crystal's structure and ground state.", "r²SCAN puts Cu's and Ag's filled d levels too high, so such a compound's gap is typically 0.8 to 1.5 eV too narrow, and can close."], "values": {"surface_energy_J_per_m2": 0.59, "ionisation_energy_eV": 6.28, "electron_affinity_eV": 4.33, "ionisation_energy_hse06_eV": 7.17, "electron_affinity_hse06_eV": 3.97, "gap_at_face_eV": 1.52, "empty_surface_states_below_conduction_bottom_eV": 0.42, "tensile_surface_stress_averaged_over_directions_N_per_m": 2.1, "outer_atoms_move_out_from_slab_middle_A": {"O": -0.09}}, "structure": {"cell": {"a": 6.944, "b": 8.795, "c": 7.253, "beta": 116.1}, "sites": [["Ag", "4e", 0, 0.3363, 0.25], ["Sn", "4a", 0, 0, 0], ["P", "4e", 0, 0.6818, 0.25], ["O", "4e", 0, 0.0827, 0.25], ["O", "8f", 0.0905, 0.2173, 0.6317], ["O", "8f", 0.1779, 0.4233, 0.9006]], "relaxed_in": "r²SCAN", "starting_structure": "a calculated one from the Alexandria database", "slab": {"atoms": 96, "thickness_A": 18.7, "surface_cell": {"a": 7.25, "b": 8.8, "gamma": 90.0}}}, "ground_state": {"method": "r²SCAN", "program": "dft", "energy_above_hull_meV_per_atom": 30, "magnetic_order": "none"}, "run_times": {"this_property": ["The learned potential PET-OMat, first guess at the structure, which DFT may not use (16 atoms): 7 s on 4 vCPUs (Intel Xeon).", "The learned potential PET-OMat, screening and relaxations of candidate slabs, 3 runs (at most 128 atoms): from 2.4 min (1 face) to 16 min (15 faces) on 16 vCPUs, summing to 23 min.", "r²SCAN relaxation in a fixed cell, 8 runs (cell with vacuum): from 24 s (48 atoms, 9 k-points, 6 steps) to 77 s (96 atoms, 12 k-points, 7 steps) on 16 vCPUs (AMD EPYC), summing to 5.1 min.", "r²SCAN single point, 12 runs: from 11 s (48 atoms, 6 k-points, cell with vacuum) to 56 s (96 atoms, 12 k-points, cell with vacuum) on 16 vCPUs, summing to 4.7 min.", "r²SCAN single point, 2 runs (16 atoms): 12 s (60 k-points) and 19 s (72 k-points) on 4 vCPUs.", "r²SCAN single point with band energies, 4 runs (cell with vacuum): from 58 s (64 atoms, 12 k-points, bands at 29 k-points) to 98 s (96 atoms, 12 k-points, bands at 17 k-points) on 16 vCPUs (AMD EPYC), summing to 4.7 min.", "r²SCAN single point with band energies, 2 runs (16 atoms, bands at 1 k-point): 13 s (48 k-points) and 13 s (45 k-points) on 4 vCPUs (Intel Xeon).", "HSE06 single point with band energies (16 atoms, 48 k-points, bands at 2 k-points): 19 s on 16 vCPUs (AMD EPYC).", "HSE06 single point, 3 runs (cell with vacuum): from 75 s (64 atoms, 4 k-points) to 2.6 min (64 atoms, 6 k-points) on 16 vCPUs (AMD EPYC), summing to 5.1 min.", "Together these used 12 vCPU-hours.", "These runs were for 4 cuts of its faces together."]}}